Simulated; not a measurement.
{"formula": "Y2Si2O7", "space_group": "P2_1/m", "property": "point defect", "of": {"defect": "Pm on Y's site"}, "method": {"name": "r²SCAN supercell at one k-point, searched from several starting structures in PBEsol, corrected for its size, and set against HSE06's band edges, with the 4f electrons of Pm held in the core, as many as Pm³⁺ has", "program": "VASP 6.6.1, with our DFT code for the band edges and the permittivity, and pydefect 0.10.1 for the correction", "known_error": "This sort of defect wasn't checked systematically, but donors' levels deeper than 0.1 eV were 0.4 eV from measured ones on average, and anion vacancies' 0.6 eV; any level at which the 4f shell of Pm gains or loses an electron is missing, and so is any charge that needs one; formation energies were 0.5 eV off for Schottky and Frenkel pairs, nearly all in halides, and a like calculation of neutral oxygen vacancies was 0.8 eV off."}, "notes": ["Charges from +2 to −2 were calculated, in a supercell of 66 atoms whose images lie 9.5 Å apart. There, at one mean-value k-point, away from Γ, VASP relaxed 17 defect structures with PBEsol, and then, with r²SCAN, the best at each charge that the defect held. A relaxation stops, often at its first step in the second functional, once it is predicted to gain under 4 meV more in the first or 8 meV in the second, and that gain is counted. One that runs out of steps may have up to 50 meV left. The size correction (after Kumagai and Oba) uses a static permittivity of 8.8 to 10.1 by axis.", "The 4f electrons of Pm are held in the core, so any band edge, level or trapping that they would bring is left out.", "O₂ is taken as no richer than at 1000 K and 1 bar, and all else is at 0 K.", "An electron that might trap itself beside it wasn't sought. Only the nearest neighbours are listed, so longer bonds may be left out. HSE06 often makes so wide a gap too narrow, by a few tenths of an eV or, in the widest, by over 2 eV, so levels may lie further from one edge or both than is given, and one just inside the true gap may be missed. The edges' error also passes into the formation energies of charged states, and of those with a shallow or localised carrier.", "The remaining notes are on the crystal's structure and ground state.", "A real form can lie above another if it is made at high pressure or temperature. DFT can also misrank two forms, as r²SCAN puts rutile above anatase, and hcp Co above bcc.", "The gap in r²SCAN is typically 20 to 30% too narrow, by our tests."], "caution": "Some of these results are doubtful; see the notes after them.", "structure": {"cell": {"a": 5.039, "b": 8.074, "c": 7.342, "beta": 108.82}, "sites": [["Y", "4f", 0.2296, 0.0079, 0.2521], ["Si", "2e", 0.1532, 0.25, 0.5732], ["Si", "2e", 0.7131, 0.25, 0.1326], ["O", "2e", 0.4279, 0.25, 0.1856], ["O", "2e", 0.9288, 0.25, 0.6872], ["O", "2e", 0.9897, 0.25, 0.3354], ["O", "4f", 0.2173, 0.5847, 0.9663], ["O", "4f", 0.3305, 0.0805, 0.5934]], "relaxed_in": "r²SCAN", "starting_structure": "a calculated one from the Materials Project"}, "values": {"host_band_gap_eV": 7.07, "stable_charges": [0], "further_charges_may_be_stable": true, "transition_levels": [], "formation_energy_with_fermi_level_at_valence_band_top_eV": {"0": 0.05}, "formation_energy_with_fermi_level_in_mid_gap_eV": 0.05, "growth_for_these_energies": {"favours_the_defect": "most", "chemical_potentials_from_elements_at_0_K_eV": {"Pm": -8.24, "Y": -8.53}, "in_equilibrium_with": ["solid Pm₂Si₂O₇ (structure by analogy)"]}}, "ground_state": {"method": "r²SCAN", "program": "our DFT code", "energy_above_hull_meV_per_atom": 6, "magnetic_order": "none"}, "notes_on_the_results": {"notes": ["Aligned by the mean electrostatic potential, HSE06's valence-band top lies 0.82 eV below r²SCAN's, and its conduction-band bottom 0.27 eV above r²SCAN's, whose gap is 5.98 eV with the supercell's settings. Unless it is said below, a deep level stays put while those edges move, so its depth changes by that edge's shift.", "At a charge of 0, it has 7 O at 2.28 to 2.51 Å, where Y had 7 O at 2.21 to 2.48 Å. At a charge of −2, it has 7 O at 2.27 to 2.49 Å, where Y had 7 O at 2.21 to 2.48 Å, and 2 Si atoms have moved 0.9 Å off their sites. At a charge of +1 the defect has the localised hole. 66% of its orbital is on one O, with 24% on another O nearby. The first O's bond to Si, of 1.61 Å, lengthens by 0.04 Å, its bond to Y, of 2.21 Å, lengthens by 0.16 Å, and its bond to Pm, of 2.44 Å, lengthens by 0.25 Å. The O moves 0.19 Å relative to those neighbours.", "The following capture's numbers are only for information, and aren't settled, since the energy of one of its two charges isn't. At a charge of +1 the defect can capture an electron from the conduction-band bottom, which frees 6.03 eV. The atoms then move, by 2.8 amu^½ Å in mass-weighted distance, and give 1.43 eV to phonons, so the emission peaks at 4.60 eV. Of that relaxation, 0.43 eV is the correction for the cell's size, mostly for the ions' polarisation beyond it. The motion and its forces are only those within the cell. By the forces that set off that motion, the phonons' mean energy is 62 meV, and so the Huang–Rhys factor is 23. That makes the band 0.70 eV wide at half its height in the cold, and 0.77 eV at 300 K. The two states' parabolas cross 3.7 eV up, which is the classical barrier to capture without light. Any error in HSE06's gap passes into these energies.", "The last two electrons at a charge of −2 were also put into the perfect crystal, with their distortion, and relaxed as the defect was. Their level there is 5.61 eV above the valence-band top. The defect's own level can't be set directly against that, since its size correction puts the whole charge at the guest. With the guest and the pair corrected as two point charges instead, the defect binds each electron about as deeply as the perfect crystal does. The crystal may also hold a deeper pair of another kind, which wasn't sought.", "At a charge of −2 the last two electrons are bound hardly more deeply, if at all, than a pair that the perfect crystal holds by itself. So they may well be the host's, and that charge isn't counted. A hole traps itself beside it by 1.04 eV, and in the perfect crystal by 1.05 eV, so the defect hardly binds it, and the energy and levels at a charge of +1 aren't counted. Whether a charge more negative than 0 is stable isn't known, since that turns on an energy that this method can't give.", "These numbers aren't settled, and are only for information. With the Fermi level at the valence-band top, the formation energy came out at 2.10 eV at a charge of +2, −0.99 eV at +1, 6.79 eV at −1 and 11.34 eV at −2. A localised carrier's energy is from an orbital of the distorted cell without it, and moves with its band edge from r²SCAN to HSE06. Counted from the valence-band top, the runs put the level (+1/0) at 1.04 eV and the level (0/−2) at 5.64 eV.", "The remaining notes are on the crystal's structure and ground state.", "The crystal lies 6 meV per atom above another structure of this formula, a measured one (COD 2013549) in space group C2/m."]}, "run_times": {"this_property": ["Our DFT code, r²SCAN single point (22 atoms, 36 k-points): 6 s on 4 vCPUs (AMD EPYC 9R45).", "Our DFT code, HSE06 single point with band energies (22 atoms, 24 k-points, bands at 1 k-point): 43 s on 16 vCPUs (AMD EPYC).", "Our DFT code, r²SCAN single point with band energies (22 atoms, 72 k-points, bands at 4 k-points): 31 s on 4 vCPUs (Intel Xeon Platinum 8259CL).", "Our DFT code, r²SCAN DFPT Γ-point phonons, permittivity and Born charges with their ground state (22 atoms, 36 k-points, further k-points of its own for the field's response): 3.3 min on 4 vCPUs (Intel Xeon Platinum 8259CL).", "pydefect, finite-size charge corrections, 25 runs: 2 to 4 s each on 4 vCPUs (AMD EPYC), summing to 72 s.", "Its runs, timed or not, include those on the perfect crystal, and any on an element, but not those behind its hull of competing phases."]}}